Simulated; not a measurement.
{"formula": "Cu2ZnGeSe4", "space_group": "I-4", "property": "the gap and the moments in a hybrid functional", "method": {"name": "a hybrid functional, starting from the crystal as relaxed in r²SCAN", "program": "dft", "settings": {"hybrid": "r2SCAN0"}, "run_in": "r²SCAN0", "as_run": ["The DFT code calculated the crystal as relaxed in r²SCAN, with no atom moved, in r²SCAN0, which has 25% exact exchange at every range, with the rest of exchange and correlation from r²SCAN."], "in_general": "Bands and any moments are made self-consistent in the hybrid from the ground state's magnetic order, with atoms held and without spin–orbit coupling. The less a crystal screens, the more exact exchange it needs. In our tests against 125 nonmagnetic solids' measured gaps, HSE06 was mostly nearer where PBE0 gave under 5 eV, which averaged 0.5 too wide. PBE0 was nearer above. Beyond 6.5 eV both fell short. The DFT code gives the levels and the moments, and our own scripts find the band edges among them."}, "notes": ["The DFT code calculated the crystal as relaxed in r²SCAN, with no atom moved, in r²SCAN0, which has 25% exact exchange at every range, with the rest of exchange and correlation from r²SCAN."], "values": {"band_gap_by_r²SCAN0_in_eV": 1.88}, "structure": {"cell": {"a": 5.599, "c": 11.109}, "sites": [["Cu", "2a", 0, 0, 0], ["Cu", "2c", 0, 0.5, 0.25], ["Zn", "2b", 0, 0, 0.5], ["Ge", "2d", 0, 0.5, 0.75], ["Se", "8g", 0.2462, 0.2452, 0.1256]], "relaxed_in": "r²SCAN", "starting_structure": "a calculated one from the Open Quantum Materials Database"}, "notes_on_the_results": {"notes": ["Band gap (r²SCAN0): 1.88 eV, direct, at Γ. r²SCAN's own gap is 0.31 eV, and direct."]}, "run_times": {"this_calculation": ["r²SCAN0 single point (8 atoms, 5×5×5 k-mesh): 58 s on 16 vCPUs (Intel Xeon).", "r²SCAN0 single point with band energies (8 atoms, 5×5×5 k-mesh, bands at 1 k-point): 47 s on 16 vCPUs (AMD EPYC).", "Together these used 28 vCPU-minutes."]}}